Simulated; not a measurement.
{"capacitor": "A film of tetragonal (P4mm) PbZr₀.₅Ti₀.₅O₃ (001), 17 cation planes thick, ending in PbO, at the polar bulk's lattice, between Cr(001) electrodes", "model": "It's a periodic stack at 0 K, which starts as one domain with abrupt, coherent interfaces, though the search may move their outermost anions. One slab of the electrode joins the film's top to the next image's bottom, which shorts the capacitor. The cell's area is 31.8 Å², each plane has 2 of the film's cations, and the electrodes are strained onto it. The alloy is one ordered arrangement, with the same composition in every layer, so its gap can differ from a random alloy's. All but three planes at each face of the film move sideways as one, so in its middle the octahedra can't tilt, nor the film polarise in its plane. Each electrode is centred on the fourfold axis of a simple perovskite's cell, and the stack is held to whatever symmetry it has.", "method": "Plane-wave PAW DFT in VASP 6.6.1 at 520 eV, with 3 irreducible k-points, Gaussian smearing of 0.15 eV and no spin. For each face the learned potential PET-MAD proposed structures, from the registries that keep a simple perovskite's fourfold axis, at one orientation of the electrode. Where it found several low ones, they were ranked by three DFT steps each, in a film of 9 cation planes whose middle was held as in the bulk. The whole stack's atoms and its third cell vector were then relaxed in r²SCAN+rVV10, with PET-MAD proposing the steps. Every other method is a single point on that structure. A barrier is the distance from the Fermi level to the film's band edge, extrapolated to its outermost cations along the straight line of the electrostatic potential at its middle's atoms, whose slope is the field. In a polar (001) fluorite that line is fitted with a tail from each face, which falls to 31% a plane, so its field is the one that the middle would have without the faces' distortions. r²SCAN+rVV10's edges are those of a crystal that repeats the film's middle, on a Γ-centred mesh and without spin–orbit coupling. Each other method's edges are those, moved by its difference from r²SCAN+rVV10 in the bulk. r²SCAN+rVV10, PBEsol, LDA and RPBE, whose gaps are too small, are each self-consistent in the whole stack. The values with HSE06's edges keep r²SCAN+rVV10's potential and Fermi level in the stack. HSE06's shift of the bulk's edges is calculated with the PAW file Pb_d, and everything else with Pb_d_GW. The polarisation is the Berry phase of the crystal that repeats the middle, and the displacement field adds the electrons' response to the film's field, by PBEsol's optical permittivity. A layer's offset is null where it lacks a fifth or more of the bulk's anions. A contact is a pair within 1.2 times the sum of its covalent radii, and isn't a bond where anions lie between two metals.", "known_errors": "These ideal interfaces miss our marks against measured ones, which are rough, oxidised and full of defects. Our 52 barriers with HSE06's edges are a mean of 0.6 eV (28%) off, counting three that we couldn't calculate as wholly wrong, and their changes between electrodes 0.47 eV (94%), with 71% of signs right. In GaN the Fermi level always came out too near the valence band, by up to 1.2 eV. In our own tests, HSE06 in the whole stack differed from its edges alone by a mean of 0.15 eV, and by up to 0.7 (25%). An electrode twice as thick moved two stacks' barriers by up to 0.07 eV (3%), and Quantum ESPRESSO matched VASP's PBEsol barriers to a mean of 0.01 eV (under 1%). The barriers' changes on switching also miss our mark. Eight are a mean of 0.7 eV (130%) from measured ones, which is worse than guessing no change. SrRuO₃'s screening length on BaTiO₃ is 2.1 and 3.4 times two measured ones. An electrode twice as thick moved two stacks' changes by 0.05 eV (14 and 10%). Faces of nearly the same energy can have very different barriers, and the search can miss a lower one. Between HfO₂, Hf₀.₅Zr₀.₅O₂ and ZrO₂ on one electrode, beyond the usual shift between those films, 30% of the barriers differed by over 0.25 eV (14% of their mean), and the worst by 2.5 eV, which can reverse the change on switching. So such a difference may come from the face that was found, and not from the film or electrode.", "doubts": ["Some of these results are doubtful; see the notes after them."], "the_film's_bulk": {"lattice": "stress-free", "atoms_in_its_cell": 10, "that_cell's_r²SCAN+rVV10_edges_A": [5.64, 5.64, 4.257], "angles_deg": [90.0, 90.0, 90.0], "gaps_eV": {"r²SCAN+rVV10": 2.8, "PBEsol": 2.39, "LDA": 2.34, "RPBE": 2.49, "TASK": 3.41, "HSE06": 3.51}, "the_polar_phase's_r²SCAN+rVV10_polarisation_across_the_film_uC_per_cm2": 84.5, "its_PBEsol_optical_permittivity": 6.25}, "the_electrodes": {"crystal": "bcc Cr", "face": "Cr(001)", "r²SCAN+rVV10_bulk_a_b_c_A": [2.82, 2.82, 2.82], "principal_strains_to_fit_the_film_percent": [0.0, 0.0], "atomic_planes": 7, "atoms_in_its_first_plane": {"Cr": 4}}, "polarised_upwards": {"outcome": "It stays polar, with 102% of the bulk's polarisation across its middle.", "between_the_outermost_cation_planes_A": 33.77, "barriers_at_the_bottom_and_top_eV": {"HSE06's edges on r²SCAN+rVV10's line-up": {"for_electrons": [0.42, 0.63], "for_holes": [3.09, 2.89]}, "r²SCAN+rVV10": {"for_electrons": [0.12, 0.33], "for_holes": [2.69, 2.48]}, "PBEsol": {"for_electrons": [0.14, 0.23], "for_holes": [2.25, 2.16]}, "LDA": {"for_electrons": [0.11, 0.2], "for_holes": [2.23, 2.14]}, "RPBE": {"for_electrons": [0.12, 0.23], "for_holes": [2.37, 2.26]}, "PBEsol_on_a_finer_k-mesh": {"for_electrons": [0.18, 0.25], "for_holes": [2.22, 2.14]}}, "r²SCAN+rVV10_in_the_middle": {"upward_polarisation_of_its_structure_at_no_field_uC_per_cm2": 86.6, "upward_displacement_field_uC_per_cm2": 86.9, "strain_across_the_film_percent": 0.4}, "r²SCAN+rVV10_cation_planes_from_the_bottom": {"height_A": [0.0, 1.89, 4.25, 6.16, 8.52, 10.43, 12.8, 14.71, 17.07, 18.98, 21.34, 23.25, 25.61, 27.52, 29.82, 31.77, 33.77], "cations'_offset_above_their_layer's_anions_A": [0.56, 0.37, 0.5, 0.37, 0.5, 0.37, 0.5, 0.37, 0.5, 0.37, 0.5, 0.37, 0.49, 0.37, 0.44, 0.43, 0.02], "that_offset_in_the_bulk_A": [0.48, 0.36, 0.48, 0.36, 0.48, 0.36, 0.48, 0.36, 0.48, 0.36, 0.48, 0.36, 0.48, 0.36, 0.48, 0.36, 0.48], "states_at_the_Fermi_level_per_eV_and_cation": [0.22, 0.074, 0.024, 0.0054, 0.0031, 0.00047, 0.00049, 0.00019, 9.3e-05, 7.9e-05, 7.3e-05, 9.8e-05, 0.00054, 0.0019, 0.011, 0.28, 0.16], "cations'_mean_Bader_charge_e": [1.22, 2.44, 1.39, 2.45, 1.4, 2.45, 1.4, 2.45, 1.4, 2.45, 1.4, 2.45, 1.4, 2.45, 1.39, 2.43, 0.53]}, "r²SCAN+rVV10_interfaces": {"bottom": {"outermost_cations_to_the_electrode's_first_plane_A": 2.47, "that_plane's_buckling_A": 0.41, "outermost_non-metals'_heights_beyond_those_cations_A": {"O": [0.52, 0.59]}, "contacts_from_the_film_to_the_electrode": [{"pair": "O–Cr", "per_nm2": 6.3, "shortest_and_mean_A": [1.69, 1.71]}, {"pair": "Pb–Cr", "per_nm2": 6.3, "shortest_and_mean_A": [2.67, 2.67]}], "Bader_charge_of_the_electrode's_nearer_half_e_per_nm2": 3.06, "outermost_non-metals'_mean_Bader_charges_e": {"O": -1.16}, "search": "PET-MAD relaxed 8 structures, and DFT tried 2. In J/m² over the chosen one, as the mean of both polarities, they had 0.00, 0.36 in r²SCAN+rVV10, roughly, and 0.00, 0.22 on PET-MAD."}, "top": {"outermost_cations_to_the_electrode's_first_plane_A": 2.23, "that_plane's_buckling_A": 0.61, "outermost_non-metals'_heights_beyond_those_cations_A": {"O": [-0.09, 0.06]}, "contacts_from_the_film_to_the_electrode": [{"pair": "O–Cr", "per_nm2": 6.3, "shortest_and_mean_A": [1.91, 1.96]}, {"pair": "Pb–Cr", "per_nm2": 18.9, "shortest_and_mean_A": [2.52, 3.11]}], "Bader_charge_of_the_electrode's_nearer_half_e_per_nm2": 2.21, "outermost_non-metals'_mean_Bader_charges_e": {"O": -1.26}, "search": "PET-MAD relaxed 8 structures, and DFT tried 2. In J/m² over the chosen one, as the mean of both polarities, they had 0.00, 0.36 in r²SCAN+rVV10, roughly, and 0.00, 0.22 on PET-MAD."}}, "r²SCAN+rVV10_structure": {"formula": "O50Pb18Ti8Zr8Cr28", "cell_A": [[5.64, 0.0, 0.0], [0.0, 5.64, 0.0], [0.0, 0.0, 46.949]], "only_these_atoms_are_printed": "those from 0.7 Å inside the outermost cations' planes to 3.7 Å outside", "atoms_x_y_z_A": "Cr 0.00 0.00 -2.67; Cr 2.82 2.82 -2.67; Cr 0.00 2.82 -2.28; Cr 2.82 0.00 -2.25; O 0.00 2.82 -0.59; O 2.82 0.00 -0.52; Pb 0.00 0.00 0.00; Pb 2.82 2.82 0.00; O 0.00 2.82 33.68; Pb 0.00 0.00 33.77; Pb 2.82 2.82 33.77; O 2.82 0.00 33.83; Cr 0.00 2.82 35.68; Cr 2.82 0.00 35.73; Cr 0.00 0.00 36.29; Cr 2.82 2.82 36.29; Cr 1.41 1.41 37.44; Cr 1.41 4.23 37.44; Cr 4.23 1.41 37.44; Cr 4.23 4.23 37.44"}}, "notes_on_the_results": {"doubts": ["In this stack, in r²SCAN+rVV10 a band edge at a face is within 0.3 eV of the Fermi level or past it, so carriers may spill into the film and screen it more than they would with the true gap.", "In this stack, the bottom face's electron barrier hardly rises from PBEsol to r²SCAN+rVV10, though the gap does, so electrons in the film probably pin it, and its value with HSE06's edges may be too high."]}, "run_times": ["r²SCAN+rVV10 relaxation of the film's bulk crystal in VASP (10 atoms): 1,257 s on 32 vCPUs (AMD EPYC).", "r²SCAN+rVV10, PBEsol, LDA, RPBE, TASK band edges of the film's bulk crystal in VASP (10 atoms): 85 s on 32 vCPUs (Intel Xeon).", "r²SCAN+rVV10, HSE06 band edges of the film's bulk crystal in VASP (10 atoms): 693 s on 32 vCPUs (Intel Xeon).", "r²SCAN+rVV10 Berry phases and PBEsol optical permittivity of the film's bulk crystal in VASP (10 atoms): 936 s on 32 vCPUs (AMD EPYC).", "r²SCAN+rVV10 relaxation of an electrode's bulk crystal in VASP (2 atoms): 142 s on 16 vCPUs (AMD EPYC).", "search for an interface's structure with the learned potential PET-MAD, 2 runs (62 atoms): 36 to 43 s each on 8 vCPUs (AMD EPYC).", "first relaxation of a capacitor with the learned potential PET-MAD, 3 runs (72 to 112 atoms): 14 to 15 s each on 8 vCPUs (AMD EPYC, Intel Xeon).", "r²SCAN+rVV10 relaxation of a capacitor in VASP, with steps from PET-MAD, 4 runs (72 to 112 atoms): 1,298 to 7,175 s each on 32 vCPUs (AMD EPYC, Intel Xeon).", "r²SCAN+rVV10 single point of a capacitor in VASP, with Bader charges by critic2 (112 atoms): 1,610 s on 32 vCPUs (AMD EPYC).", "PBEsol, LDA, RPBE single points of a capacitor in VASP (112 atoms): 1,226 s on 32 vCPUs (Intel Xeon).", "PBEsol single point of a capacitor in VASP (112 atoms): 1,510 s on 32 vCPUs (AMD EPYC).", "r²SCAN+rVV10 single point of a capacitor with spin in VASP (112 atoms): 5,251 s on 32 vCPUs (Intel Xeon).", "tighter r²SCAN+rVV10 single point of a capacitor with spin in VASP (112 atoms): 11,508 s on 32 vCPUs (AMD EPYC).", "single points of a capacitor in VASP, with no result: 1,918 s on 32 vCPUs (AMD EPYC).", "r²SCAN+rVV10 band edges and Berry phase of a crystal that repeats the film's middle in VASP (10 atoms): 83 s on 32 vCPUs (AMD EPYC)."]}